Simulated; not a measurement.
{"film": "amorphous In–Ga–Zn oxide (In:Ga:Zn = 3:2:1)", "defect": "an oxygen vacancy", "method": "Plane-wave PAW DFT in VASP 6.6.1, with the potentials In_d, Ga_d_GW, Zn, O and H, at 450 eV, in a periodic amorphous cell of about 72 metal atoms, made self-consistent at the one k-point (¼, ¼, ¼). Each run begins with a rough one in PBEsol, which in a charged cell gives a BRMIX warning, as it starts from neutral atoms. Every run is a single point at a structure that r²SCAN relaxed in our DFT code, in a cell that a learned potential had quenched. A defect's structure is a minimum from a search about one site. It needn't be the lowest there, nor its charge the stable one. The cell has one defect for about 100 O, and a uniform background cancels any charge. Its O are matched to the perfect film's by the least movement, which also names any vacant site, and a distance from the defect is from the nearest of that site and its H. r²SCAN and LAK are meta-GGAs, and HSE06 is a screened hybrid. A quadrupole coupling, as NMR sees it, is C_Q = eQV_zz/h, where V_zz is the largest principal value in size of the electric field gradient at the nucleus, with the atoms at rest and no spin. η is that tensor's asymmetry, from 0 to 1, and near 1 the sign of C_Q means little. Q is 2.85783 for ²H, −25.58 for ¹⁷O, 772 for ¹¹⁵In, 107 for ⁷¹Ga and 122 for ⁶⁷Zn, in mb (Pyykkö, Mol. Phys. 116, 1328, 2018), the last good to 8%. The cores are frozen, so their polarisation is left out. The atoms described are any H, any hydroxyl's O, the nearest metal to any H on metal and, where electrons are trapped, the nearby metal or pair of metals whose spheres gain most s electrons in r²SCAN. Beside an H, those must also match the metals that hold the electrons in our DFT code. If that leaves no O or no metal, the most changed one is added, which is that within 4 Å whose 1s level the defect moves most, up or down. In, Ga and Zn count as bonded to O within 2.65, 2.35 and 2.5 Å, and to H within 2.45, 2.2 and 2.25, and H to O within 1.3.", "film's_making": "The film is modelled by 8 cubic, periodic and stoichiometric cells of 174 atoms, with no surface and no hydrogen of their own. A learned potential cooled each from a melt, at 10 K/ps from 1,900 to 700 K, at no pressure. r²SCAN relaxed the cells to zero pressure, though a cube keeps a shear stress of about 1 GPa, and aged them: it put a vacancy (neutral, and +2) or a proton at each O, or a hydride beside each metal atom, relaxed, undid that and relaxed again, and kept any form that was over 0.04 eV lower with no O–O or metal–metal bond. A wider search can still find lower ones. A sputtered or ALD film isn't made so, and its structure may differ.", "known_errors": "Against PySCF's r²SCAN with all electrons in 11 small molecules, the gradients at In, Ga and Zn were on average 10 to 12% too small with the usual potentials, and 2 to 4% with semicore ones, which free the next s and p shells. With either they were about 4% too small at O, and 3% too large at H. In four cells of amorphous InGaZnO₄, semicore potentials raised In's by 10%, Ga's by 9% and Zn's by 4%. No value here is corrected for that. In five defects' cells with the usual potentials, a cutoff of 600 eV or four k-points moved an element's in r²SCAN by under 1% on average. No larger cell was tried, and no second code has repeated a film.", "lab_check": "Against seven measured couplings of Zn, Ga and O in crystalline oxides and hydroxides, r²SCAN's median miss was 20%, which misses our bar of 15%, LAK's 20% and HSE06's 18%. r²SCAN's were 20 to 26% too small at three Ga, 43% at the one Zn, and up to 17% too large at three O. With semicore potentials, which we tried afterwards, its median miss was 18%. We found none at In or H, or in a film.", "series": "Quadrupole couplings: oxygen vacancies in amorphous In–Ga–Zn oxide (In:Ga:Zn = 3:2:1)", "cell": {"name": "cell 1, site 157", "atoms_with_no_defect": "In36 Ga24 Zn12 O102", "side_Å": 13.07, "film's_density_g/cm³": 6.15}, "charge": "+2", "metals_about_the_vacant_site_in_the_perfect_film": "In2GaZn", "atoms_within_4_Å_of_the_defect_or_described_below,_by_their_numbers_in_this_cell,_xyz_in_Å": "the vacant site: 0.00 0.00 0.00; Zn 70: 0.99 0.48 -2.27; O 85: -1.32 -0.72 -2.23; In 17: -0.17 -2.76 0.62; Ga 48: -2.35 1.51 0.51; O 133: 2.24 1.49 -1.07; O 151: 1.31 1.04 2.39; O 73: -1.86 0.80 2.13; O 110: 1.63 -2.12 1.39; O 99: -0.65 -1.85 2.61; O 153: -2.21 2.11 -1.22; In 7: 2.65 1.73 0.99; O 118: 1.43 -1.32 -2.89; O 77: -2.18 -2.71 0.29; O 137: -3.53 0.11 0.12; In 12: 1.22 -0.85 3.20; In 19: -2.99 -1.47 -1.19; O 127: -0.19 1.59 -3.23; O 79: -0.23 -3.27 -1.77; Ga 47: -0.31 -1.99 -3.16; O 121: 3.63 -0.88 -0.81", "about_this_form": ["The film doesn't go back once this defect is undone, so its changes include a lasting rearrangement."], "nuclei": [{"nucleus": "¹⁷O of atom 153", "is": "the most changed O within 4 Å", "neighbours_(and_how_many_O_each_metal_has)": "Ga at 1.84 Å (4 O), Zn at 2.14 Å (6 O), In at 2.27 Å (5 O), In at 2.31 Å (6 O)", "from_the_defect_Å": 3.29, "in_the_perfect_film": "Ga at 1.85 Å (4 O), Zn at 1.95 Å (4 O), In at 2.16 Å (5 O)", "moved_from_there_Å": 0.62, "in_the_perfect_film_in_r²SCAN": {"C_Q_MHz": 5.82, "η": 0.53}, "C_Q_MHz": {"r²SCAN": 3.83, "LAK": 3.71, "HSE06": 3.97}, "η": {"r²SCAN": 0.79, "LAK": 0.78, "HSE06": 0.77}}, {"nucleus": "⁶⁷Zn of atom 70", "is": "the most changed metal within 4 Å", "neighbours": "O at 1.88, 1.95, 2.01 and 2.28 Å; nearest metal Ga at 2.87 Å", "from_the_defect_Å": 2.53, "in_the_perfect_film": "O at 1.95, 1.97, 1.98 and 2.12 Å; nearest metal Ga at 2.91 Å", "moved_from_there_Å": 0.57, "in_the_perfect_film_in_r²SCAN": {"C_Q_MHz": 19.5, "η": 0.47}, "C_Q_MHz": {"r²SCAN": 35.8, "LAK": 36.6, "HSE06": 36.3}, "η": {"r²SCAN": 0.5, "LAK": 0.49, "HSE06": 0.52}}], "other_atoms_within_4_Å": {"columns": "the atom (and its neighbours), its distance from the defect in Å, C_Q in MHz in the perfect film in r²SCAN, the same here in r²SCAN, LAK and HSE06, and η here in r²SCAN", "rows": ["O 85 (In2Ga) 2.69 4.58 -2.64 -2.44 2.87 0.98", "In 17 (5 O) 2.84 -384 -397 -391 -424 0.09", "Ga 48 (4 O) 2.84 19.6 33.3 33.2 34.4 0.96", "O 133 (InGa2Zn) 2.90 2.53 0.96 0.90 1.01 0.68", "O 151 (In3) 2.92 5.28 5.11 4.65 5.37 0.15", "O 73 (In2Ga) 2.94 5.20 5.90 5.60 6.08 0.83", "O 110 (In2Ga) 3.01 5.11 5.28 5.01 5.48 0.68", "O 99 (In4) 3.27 -2.10 2.18 2.01 2.27 0.74", "In 7 (5 O) 3.31 -340 201 196 212 0.48", "O 118 (InGa2Zn, was Ga2Zn) 3.49 3.70 1.35 1.27 1.40 0.85", "O 77 (In3) 3.49 5.10 6.25 5.76 6.53 0.23", "O 137 (InGa2) 3.53 -4.00 5.25 4.86 5.46 0.16", "In 12 (6 O) 3.53 205 201 199 210 0.51", "In 19 (5 O) 3.53 176 159 159 167 0.99", "O 127 (In2Zn2) 3.60 1.60 2.10 1.98 2.21 0.86", "O 79 (InGa2, was Ga2) 3.72 4.89 6.61 6.32 6.78 0.35", "Ga 47 (4 O) 3.75 -15.9 -15.1 -15.3 -16.0 0.67", "O 121 (In2Ga) 3.82 5.67 4.98 4.63 5.19 0.17"]}, "run_times": ["r²SCAN ground state, with core levels and field gradients, in VASP, 2 runs (173 to 174 atoms): 734 to 1,060 s each on 16 vCPUs (AMD EPYC).", "LAK ground state, with core levels and field gradients, in VASP (173 atoms): 969 s on 16 vCPUs (AMD EPYC).", "HSE06 ground state, with core levels and field gradients, in VASP (173 atoms): 3,678 s on 16 vCPUs (Intel Xeon)."]}